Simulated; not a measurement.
{"film": "amorphous Ga–Zn oxide (Ga:Zn = 1:5)", "defect": "one H in an oxygen vacancy", "method": "Plane-wave PAW DFT in VASP 6.6.1, with the potentials In_d, Ga_d_GW, Zn, O and H, at 450 eV, in a periodic amorphous cell of about 72 metal atoms, made self-consistent at the one k-point (¼, ¼, ¼). Each run begins with a rough one in PBEsol, which in a charged cell gives a BRMIX warning, as it starts from neutral atoms. Every run is a single point at a structure that r²SCAN relaxed in our DFT code, in a cell that a learned potential had quenched. A defect's structure is a minimum from a search about one site. It needn't be the lowest there, nor its charge the stable one. The cell has one defect for about 100 O, and a uniform background cancels any charge. Its O are matched to the perfect film's by the least movement, which also names any vacant site, and a distance from the defect is from the nearest of that site and its H. r²SCAN and LAK are meta-GGAs, and HSE06 is a screened hybrid. A quadrupole coupling, as NMR sees it, is C_Q = eQV_zz/h, where V_zz is the largest principal value in size of the electric field gradient at the nucleus, with the atoms at rest and no spin. η is that tensor's asymmetry, from 0 to 1, and near 1 the sign of C_Q means little. Q is 2.85783 for ²H, −25.58 for ¹⁷O, 772 for ¹¹⁵In, 107 for ⁷¹Ga and 122 for ⁶⁷Zn, in mb (Pyykkö, Mol. Phys. 116, 1328, 2018), the last good to 8%. The cores are frozen, so their polarisation is left out. The atoms described are any H, any hydroxyl's O, the nearest metal to any H on metal and, where electrons are trapped, the nearby metal or pair of metals whose spheres gain most s electrons in r²SCAN. Beside an H, those must also match the metals that hold the electrons in our DFT code. If that leaves no O or no metal, the most changed one is added, which is that within 4 Å whose 1s level the defect moves most, up or down. In, Ga and Zn count as bonded to O within 2.65, 2.35 and 2.5 Å, and to H within 2.45, 2.2 and 2.25, and H to O within 1.3.", "film's_making": "The film is modelled by 7 cubic, periodic and stoichiometric cells of 150 atoms, with no surface and no hydrogen of their own. A learned potential cooled each from a melt, at 30 K/ps from 1,900 to 700 K, at no pressure. Most compositions were cooled more slowly, but those like this one then tend to crystallise. 1 more of this film's cells was dropped for beginning to crystallise. r²SCAN relaxed the cells to zero pressure, though a cube keeps a shear stress of about 1 GPa, and aged them: it put a vacancy (neutral, and +2) or a proton at each O, or a hydride beside each metal atom, relaxed, undid that and relaxed again, and kept any form that was over 0.04 eV lower with no O–O or metal–metal bond. A wider search can still find lower ones. A sputtered or ALD film isn't made so, and its structure may differ.", "known_errors": "Against PySCF's r²SCAN with all electrons in 11 small molecules, the gradients at In, Ga and Zn were on average 10 to 12% too small with the usual potentials, and 2 to 4% with semicore ones, which free the next s and p shells. With either they were about 4% too small at O, and 3% too large at H. In four cells of amorphous InGaZnO₄, semicore potentials raised In's by 10%, Ga's by 9% and Zn's by 4%. No value here is corrected for that. In five defects' cells with the usual potentials, a cutoff of 600 eV or four k-points moved an element's in r²SCAN by under 1% on average. No larger cell was tried, and no second code has repeated a film.", "lab_check": "Against seven measured couplings of Zn, Ga and O in crystalline oxides and hydroxides, r²SCAN's median miss was 20%, which misses our bar of 15%, LAK's 20% and HSE06's 18%. r²SCAN's were 20 to 26% too small at three Ga, 43% at the one Zn, and up to 17% too large at three O. With semicore potentials, which we tried afterwards, its median miss was 18%. We found none at In or H, or in a film.", "series": "Quadrupole couplings: single H atoms in oxygen vacancies in amorphous Ga–Zn oxide (Ga:Zn = 1:5)", "cell": {"name": "cell 1, site 130, from a later search", "atoms_with_no_defect": "Ga12 Zn60 O78", "side_Å": 12.43, "film's_density_g/cm³": 5.27}, "charge": "−1", "hydrogen_is": "H on metal", "metals_about_the_vacant_site_in_the_perfect_film": "GaZn3", "atoms_within_4_Å_of_the_defect_or_described_below,_by_their_numbers_in_this_cell,_xyz_in_Å": "the vacant site: 0.36 -0.48 -0.35; H 149: 0.00 0.00 0.00; Zn 41: 1.34 0.76 -0.55; Ga 7: -1.77 0.27 -0.35; Zn 17: -0.08 -1.75 1.33; Zn 31: 1.80 -1.23 -1.82; O 87: -1.82 -1.13 0.96; O 123: -1.54 2.10 -0.18; O 101: -1.81 -0.73 -1.97; O 136: 2.20 1.54 1.02; O 72: 1.29 -3.04 -1.60; O 135: 1.21 -1.08 2.62; Zn 70: 1.63 0.85 2.65; Zn 63: -0.74 -0.19 -3.48; O 137: 0.94 -1.04 -3.58; O 91: 1.42 2.79 -1.22; Zn 47: -1.20 2.78 1.61; O 78: 0.01 -3.70 0.95; O 98: -0.12 1.75 3.03; Zn 71: 3.65 0.34 -1.48; O 92: -3.73 0.51 -0.34; Ga 9: 0.31 -4.30 -0.78; O 116: 3.89 -1.65 -1.34; Zn 29: -3.10 -2.47 0.46", "about_this_form": ["A wider search in r²SCAN has since found a lower form at this site and charge.", "In r²SCAN this form's highest filled level lies over the conduction edge or within 0.3 eV of it, so in a larger cell the band may take its electrons.", "Its H is bonded as at charge +1, and metals nearby trap the two further electrons. Except in Ga-rich films with no In, such forms nearly always lie over their site's form at +1 in HSE06, even with the Fermi level at the conduction edge."], "nuclei": [{"nucleus": "²H of atom 149", "is": "an H on metal", "neighbours_(and_how_many_O_each_metal_has)": "Zn at 1.64 Å (2 O), Ga at 1.83 Å (4 O), Zn at 2.20 Å (3 O); nearest O at 2.35 and 2.61 Å", "C_Q_MHz": {"r²SCAN": 0.062, "LAK": 0.064, "HSE06": 0.064}, "η": {"r²SCAN": 0.5, "LAK": 0.49, "HSE06": 0.52}}, {"nucleus": "¹⁷O of atom 91", "is": "the most changed O within 4 Å", "neighbours_(and_how_many_O_each_metal_has)": "Ga at 1.85 Å (4 O), Ga at 1.89 Å (4 O), Zn at 2.13 Å (2 O), Zn at 2.20 Å (5 O)", "from_the_defect_Å": 3.36, "in_the_perfect_film": "Ga at 1.90 Å (4 O), Ga at 1.96 Å (4 O), Zn at 2.05 Å (4 O), Zn at 2.15 Å (4 O)", "moved_from_there_Å": 1.03, "in_the_perfect_film_in_r²SCAN": {"C_Q_MHz": -2.75, "η": 0.99}, "C_Q_MHz": {"r²SCAN": 4.27, "LAK": 4.02, "HSE06": 4.38}, "η": {"r²SCAN": 0.91, "LAK": 0.92, "HSE06": 0.96}}, {"nucleus": "⁶⁷Zn of atom 41", "is": "a metal with a share of the trapped electrons", "neighbours": "O at 1.95 and 2.13 Å; H at 1.64 Å; nearest metal Zn at 2.40 Å", "from_the_defect_Å": 1.6, "in_the_perfect_film": "O at 1.91, 1.91, 1.95 and 2.05 Å; nearest metal Ga at 2.68 Å", "moved_from_there_Å": 1.04, "s_electrons_gained_in_r²SCAN": 0.1, "in_the_perfect_film_in_r²SCAN": {"C_Q_MHz": 22.9, "η": 0.93}, "C_Q_MHz": {"r²SCAN": 24.1, "LAK": 24.5, "HSE06": 25.4}, "η": {"r²SCAN": 0.46, "LAK": 0.49, "HSE06": 0.53}}, {"nucleus": "⁶⁷Zn of atom 31", "is": "a metal with a share of the trapped electrons", "neighbours": "O at 1.89, 1.97 and 2.18 Å; nearest metal Zn at 2.40 Å", "from_the_defect_Å": 2.2, "in_the_perfect_film": "O at 1.89, 1.95, 1.97 and 2.03 Å; nearest metal Zn at 2.82 Å", "moved_from_there_Å": 0.32, "s_electrons_gained_in_r²SCAN": 0.08, "in_the_perfect_film_in_r²SCAN": {"C_Q_MHz": -6.2, "η": 0.4}, "C_Q_MHz": {"r²SCAN": 32.3, "LAK": 33.0, "HSE06": 33.3}, "η": {"r²SCAN": 0.58, "LAK": 0.6, "HSE06": 0.62}}], "other_atoms_within_4_Å": {"columns": "the atom (and its neighbours), its distance from the defect in Å, C_Q in MHz in the perfect film in r²SCAN, the same here in r²SCAN, LAK and HSE06, and η here in r²SCAN", "rows": ["Ga 7 (4 O and 1 H, was 5 O) 1.83 8.7 -15.8 -15.9 -16.6 0.29", "Zn 17 (3 O and 1 H, was 4 O) 2.15 15.7 44.9 45.8 45.3 0.38", "O 87 (GaZn2) 2.35 3.32 3.75 3.53 3.87 0.49", "O 123 (GaZn2, was GaZn3) 2.61 -2.31 5.67 5.40 5.83 0.51", "O 101 (GaZn3) 2.72 -2.87 -3.12 -2.98 -3.25 0.93", "O 136 (GaZn2) 2.87 4.41 4.79 4.45 4.99 0.75", "O 72 (GaZn2) 3.00 3.55 4.89 4.59 5.07 0.53", "O 135 (Zn4) 3.08 1.83 2.22 2.22 2.21 0.36", "Zn 70 (4 O) 3.23 27.5 17.4 17.6 17.5 0.49", "Zn 63 (4 O) 3.33 27.8 25.8 26.3 26.2 0.61", "O 137 (GaZn2) 3.34 5.25 5.30 4.95 5.45 0.56", "Zn 47 (4 O) 3.43 16.6 9.7 9.7 10.3 0.30", "O 78 (Ga2Zn) 3.49 4.15 4.62 4.35 4.75 0.17", "O 98 (GaZn3) 3.49 2.19 2.12 -2.07 2.18 0.99", "Zn 71 (3 O, was 4 O) 3.58 20.9 19.0 19.3 19.6 0.43", "O 92 (GaZn3) 3.78 2.08 1.95 1.79 2.01 0.39", "Ga 9 (4 O) 3.85 -6.8 -7.9 -7.9 -8.4 0.74", "O 116 (Zn4) 3.85 -3.89 -1.76 -1.54 -1.88 0.96", "Zn 29 (4 O) 3.99 -24.9 -22.2 -22.4 -23.2 0.69"]}, "run_times": ["r²SCAN ground state, with core levels and field gradients, in VASP, 2 runs (150 atoms): 291 to 479 s each on 16 vCPUs (Intel Xeon).", "LAK ground state, with core levels and field gradients, in VASP (150 atoms): 431 s on 16 vCPUs (AMD EPYC).", "HSE06 ground state, with core levels and field gradients, in VASP (150 atoms): 2,357 s on 16 vCPUs (AMD EPYC)."]}